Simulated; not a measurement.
{"subject": "A step of wet etching: the Si–Si bond of Si(OH)₃–Si(SiH₃)₃, attacked in water by HF, with 3 further water molecules", "context": "The cluster is a free molecule that stands for one site of silicon, with no lattice to hold it. The etchant is met in dilute HF. Clusters and etchants are crossed systematically, so this needn't be a workable etch, and one step's rate isn't a film's etch rate.", "cluster_smiles": "O[Si:1](O)(O)[Si:2]([SiH3])([SiH3])[SiH3]", "etchant_smiles": "[FH:3]", "numbered_atoms": "1 is the centre, 2 leaves it, and 3 or an atom like it attacks. Protons on N, O, S and halogens are free to move, so the names are of the starting forms.", "total_charge": 0, "method": {"search": "A learned potential (OrbMol-v2), with a correction for the solvent that we fitted to DFT, searched at random for the complexes, intermediates and saddles, with protons passing directly or by way of the other molecules. It kept only paths on which the named etchant breaks the named bond, though a water may bind the centre too, and which leave the cluster's other bonds whole. So an attack by another of the molecules, on another bond or on a capping group may be faster. Most of that search ran on a quicker network that we taught to copy the potential, which then refined the lowest. All structures are closed shells, so no path by way of radicals, or of the solid's own electrons and holes, was searched.", "structures_and_vibrations": "B3LYP-D4 in PySCF, in a C-PCM continuum of water with SMD's radii (but at least 2 Å for metals), then converged the lowest candidates, followed each saddle downhill to both its ends by relaxations in short steps, and gave the vibrations, by differences of its forces. Its basis is def2-SVP on H to F, and def2-TZVP on heavier atoms without the main groups' f functions, with diffuse functions on N, chalcogens and halogens. Every structure, vibration and energy here is from DFT or beyond. ", "energies": "Final energies are single points by PySCF, in the def2-TZVPD basis with density fitting, in SMD's continuum of water at 25 °C, with SMD18's radii for Br and I and at least 2 Å for each metal. Elements past Kr have def2's scalar-relativistic core potentials, and there is no other relativity, no spin–orbit coupling and no counterpoise correction. The second continuum is C-PCM, with 1.2 times the van der Waals radii (1.32 Å for H, and at least 2.4 Å for metals) and no surface tensions. The values in a vacuum are on the same structures. There most ions with two or more negative charges don't bind their last electrons, which only the basis holds in. CCSD(T) is a composite estimate of its basis limit in a vacuum, with ωB97M-V's solvation energy added: Hartree–Fock in quadruple zeta, MP2's correlation extrapolated from triple and quadruple zeta (both by PySCF), and Psi4's DLPNO-CCSD(T) less its local MP2 in triple zeta, with its normal cut-offs, but for a tight one on pairs and looser ones on triples. The bases are jun-cc-pV(n+d)Z for H, B to F and Al to Cl, cc-pwCVnZ for the d block, and aug-cc-pwCVnZ less its highest diffuse shell for the heavier p block, with core potentials from Cu on. The d block's outer cores and the heavier p block's d shells are correlated, and other cores are frozen. On 14 small reactions of ours, the local approximation was 0.014 eV (0.6% of their mean size) from canonical CCSD(T) on average, and at most 0.04 eV (3%), and bound every complex a little too weakly.", "charges_and_bond_orders": "Charges, Wiberg's bond orders (both in intrinsic atomic orbitals) and frontier levels are ωB97M-V's in SMD. Atoms are numbered by their lines in that point's own structure, and angles are in degrees.", "free_energies": "A free energy adds to each method's energy the zero-point and thermal terms of a rigid rotor and harmonic oscillator, with Grimme's free-rotor entropy for soft modes, at 1 mol/L. Each state is the lowest arrangement that was found for it, with no symmetry number or entropy of conformers, so values are for one bond. Changes of conformer and of hydrogen bonds, the moves of protons away from an intermediate's centre or within the reactants' and products' complexes, and a metal's uptake of water are all taken to be fast.", "barriers_and_rates": "The barrier is the largest rise in free energy along the path, from the separate reactants, their complex, or any intermediate that is reached before that rise's top. B3LYP-D4, with estimated thermal terms, judges which minima off the path are so reached. But where such a minimum seemed deep enough to raise the barrier, and its way in lay within about 30 kJ/mol of that top, ωB97M-V at 25 °C settles it for all methods. Every method's barrier is along the path that is lowest by ωB97M-V, which needn't be its own lowest. Rates are Eyring's, with no tunnelling or recrossing. The continuum is that of pure water at 25 °C at every temperature, which is a rough stand-in for a hot or concentrated bath, and its own entropy is counted in the energy. Bringing molecules together costs a gas's entropy here, so a barrier from the separate reactants probably grows too fast with temperature, by roughly 15 kJ/mol in 100 K, and these rates give no reliable activation energy."}, "known_errors": "These calculations missed their check against measurements, in every method. On 31 measured rates of molecules in water, ωB97M-V's barriers are 13 kJ/mol (17%) off on average, which is over a hundredfold in rate. It orders 49 of 53 clearly different pairs of molecules' rates rightly, but its differences are about as far off as the measured ones are large. Against 19 etch rates of Si, Ge and their compounds, each taken as one site's barrier, it's 27 kJ/mol (30%) off, and orders only 16 of 21 clear pairs rightly, so it doesn't predict selectivities. Its 22 activation energies are 30 kJ/mol (51%) too low on average. No molecule tested an oxidation, fluoride's attack on Si, or any bond of Si or Ge but Si–O, and nothing tested HfO₂, ZrO₂, a low-k film or any III–V compound but AlN. For Si–Si and Si–H bonds, ωB97M-V's barriers are 4 kJ/mol (5%) off on average against five etch rates of silicon, in baths with no oxidant. In our own tests, three new searches in place of the one, with an earlier and less thorough way of following them up, moved 102 barriers by 4 kJ/mol (6%) on average, 13 of them by over 10, and by at most 26. Converging and vibrating the structures again in a triple-zeta basis on every atom moved 21 smaller cases' barriers by 1.2 kJ/mol (1.4%) on average, and by at most 4. The forces leave out the grid's response. Adding it, on a finer grid, moved 34 structures' free energies by 0.3 kJ/mol on average (0.4% of a typical barrier), and by at most 3.", "separate_reactants": {"about": "The zero of every level is the cluster alone at 1 mol/L, and the etchant together with its waters at 1 mol/L, each in the continuum.", "cluster": {"centre": "Si2", "centre's_charge": 1.59, "centre's_neighbours": [{"atoms": "Si2–Si5", "group": "Si(Si)(Si)(Si), which leaves", "length_ang": 2.333, "bond_order": 0.87, "charge": -0.3}, {"atoms": "Si2–O1", "group": "OH", "length_ang": 1.648, "bond_order": 0.77, "charge": -0.91, "hydrogen_bonds_accepted": 0, "angle_from_the_leaving_atom": 106}, {"atoms": "Si2–O3", "group": "OH", "length_ang": 1.649, "bond_order": 0.75, "charge": -0.91, "hydrogen_bonds_accepted": 0, "angle_from_the_leaving_atom": 113}, {"atoms": "Si2–O4", "group": "OH", "length_ang": 1.648, "bond_order": 0.74, "charge": -0.91, "hydrogen_bonds_accepted": 0, "angle_from_the_leaving_atom": 114}], "highest_filled_eV": -9.661, "lowest_empty_eV": 0.694, "imaginary_modes_counted_as_real_per_cm": ["22i"]}, "etchant_with_its_waters": {"molecules": "HF + 3 H₂O", "highest_filled_eV": -11.694}}, "mechanism": "associative: the centre takes a new group, and the bond breaks afterwards", "lowest_path_found": [{"point": "the reactants' complex", "molecules": "Si₅H₁₂O₃ + HF + 3 H₂O", "free_energy_at_25_C_kJ_per_mol": {"ωB97M-V": 17.2, "PBE0-D3(BJ)": 12.6, "r²SCAN-D4": 11.1, "LC-ωPBE-D3(BJ)": 17.4, "ωB97M-V in C-PCM": 21.9}, "energy_without_thermal_terms_by_ωB97M-V_kJ_per_mol": -41.9, "centre": "Si2", "centre's_charge": 1.59, "centre's_neighbours": [{"atoms": "Si2–Si5", "group": "Si(Si)(Si)(Si), which leaves", "length_ang": 2.339, "bond_order": 0.87, "charge": -0.3}, {"atoms": "Si2–O1", "group": "OH", "length_ang": 1.639, "bond_order": 0.77, "charge": -0.93, "hydrogen_bonds_accepted": 0, "angle_from_the_leaving_atom": 114}, {"atoms": "Si2–O3", "group": "OH", "length_ang": 1.652, "bond_order": 0.74, "charge": -0.91, "hydrogen_bonds_accepted": 0, "angle_from_the_leaving_atom": 112}, {"atoms": "Si2–O4", "group": "OH", "length_ang": 1.649, "bond_order": 0.75, "charge": -0.9, "hydrogen_bonds_accepted": 1, "angle_from_the_leaving_atom": 107}]}, {"point": "saddle 1", "what": "Between the two ends of its descents, Si2–F9 forms.", "unstable_mode_per_cm": "154i", "that_mode_mostly_changes": ["Si2–F9"], "free_energy_at_25_C_kJ_per_mol": {"ωB97M-V": 51.5, "PBE0-D3(BJ)": 55.1, "r²SCAN-D4": 49.1, "LC-ωPBE-D3(BJ)": 55.3, "ωB97M-V in C-PCM": 62.8}, "energy_without_thermal_terms_by_ωB97M-V_kJ_per_mol": -14.0, "centre": "Si2", "centre's_charge": 1.59, "centre's_neighbours": [{"atoms": "Si2–Si5", "group": "Si(Si)(Si)(Si), which leaves", "length_ang": 2.336, "bond_order": 0.85, "charge": -0.26}, {"atoms": "Si2–O1", "group": "OH", "length_ang": 1.663, "bond_order": 0.73, "charge": -0.91, "hydrogen_bonds_accepted": 0, "angle_from_the_leaving_atom": 118}, {"atoms": "Si2–O3", "group": "OH", "length_ang": 1.677, "bond_order": 0.69, "charge": -0.87, "hydrogen_bonds_accepted": 1, "angle_from_the_leaving_atom": 117}, {"atoms": "Si2–O4", "group": "OH", "length_ang": 1.697, "bond_order": 0.66, "charge": -0.94, "hydrogen_bonds_accepted": 0, "angle_from_the_leaving_atom": 103}, {"atoms": "Si2–F9", "group": "F", "length_ang": 2.189, "bond_order": 0.21, "charge": -0.63, "hydrogen_bonds_accepted": 1, "angle_from_the_leaving_atom": 80}]}, {"point": "intermediate 1", "what": "an adduct", "molecules": "Si₅H₁₂O₃F⁻ + H₃O⁺ + 2 H₂O", "free_energy_at_25_C_kJ_per_mol": {"ωB97M-V": 48.1, "PBE0-D3(BJ)": 49.2, "r²SCAN-D4": 40.0, "LC-ωPBE-D3(BJ)": 53.0, "ωB97M-V in C-PCM": 51.5}, "energy_without_thermal_terms_by_ωB97M-V_kJ_per_mol": -27.5, "centre": "Si2", "centre's_charge": 1.6, "centre's_neighbours": [{"atoms": "Si2–Si5", "group": "Si(Si)(Si)(Si), which leaves", "length_ang": 2.358, "bond_order": 0.83, "charge": -0.27}, {"atoms": "Si2–O1", "group": "OH", "length_ang": 1.701, "bond_order": 0.67, "charge": -0.88, "hydrogen_bonds_accepted": 1, "angle_from_the_leaving_atom": 121}, {"atoms": "Si2–O3", "group": "OH", "length_ang": 1.707, "bond_order": 0.65, "charge": -0.85, "hydrogen_bonds_accepted": 1, "angle_from_the_leaving_atom": 122}, {"atoms": "Si2–O4", "group": "OH", "length_ang": 1.762, "bond_order": 0.55, "charge": -0.9, "hydrogen_bonds_accepted": 1, "angle_from_the_leaving_atom": 93}, {"atoms": "Si2–F9", "group": "F", "length_ang": 1.766, "bond_order": 0.45, "charge": -0.66, "hydrogen_bonds_accepted": 0, "angle_from_the_leaving_atom": 89}]}, {"point": "saddle 2", "what": "Between the two ends of its descents, Si2–Si5 breaks.", "unstable_mode_per_cm": "48i", "that_mode_mostly_changes": ["Si2–Si5"], "free_energy_at_25_C_kJ_per_mol": {"ωB97M-V": 51.9, "PBE0-D3(BJ)": 51.2, "r²SCAN-D4": 47.6, "LC-ωPBE-D3(BJ)": 70.6, "ωB97M-V in C-PCM": 62.9}, "energy_without_thermal_terms_by_ωB97M-V_kJ_per_mol": -14.9, "centre": "Si2", "centre's_charge": 1.9, "centre's_neighbours": [{"atoms": "Si2–Si5", "group": "Si(Si)(Si)(Si), which leaves", "length_ang": 3.082, "bond_order": 0.26, "charge": -0.55}, {"atoms": "Si2–O1", "group": "OH", "length_ang": 1.664, "bond_order": 0.69, "charge": -0.86, "hydrogen_bonds_accepted": 1, "angle_from_the_leaving_atom": 83}, {"atoms": "Si2–O3", "group": "OH", "length_ang": 1.637, "bond_order": 0.77, "charge": -0.89, "hydrogen_bonds_accepted": 0, "angle_from_the_leaving_atom": 84}, {"atoms": "Si2–O4", "group": "OH", "length_ang": 1.654, "bond_order": 0.72, "charge": -0.87, "hydrogen_bonds_accepted": 1, "angle_from_the_leaving_atom": 83}, {"atoms": "Si2–F9", "group": "F", "length_ang": 1.631, "bond_order": 0.57, "charge": -0.61, "hydrogen_bonds_accepted": 0, "angle_from_the_leaving_atom": 178}]}, {"point": "intermediate 2", "what": "an intermediate with the bond broken and a new group on the centre", "molecules": "SiH₃O₃F + Si₄H₉⁻ + H₃O⁺ + 2 H₂O", "free_energy_at_25_C_kJ_per_mol": {"ωB97M-V": 29.5, "PBE0-D3(BJ)": 28.9, "r²SCAN-D4": 20.9, "LC-ωPBE-D3(BJ)": 49.3, "ωB97M-V in C-PCM": 44.2}, "energy_without_thermal_terms_by_ωB97M-V_kJ_per_mol": -35.8, "centre": "Si2", "centre's_charge": 2.0, "centre's_neighbours": [{"atoms": "Si2–Si5", "group": "Si(Si)(Si)(Si), which leaves", "length_ang": 4.202, "bond_order": 0, "charge": -0.55}, {"atoms": "Si2–O1", "group": "OH", "length_ang": 1.632, "bond_order": 0.74, "charge": -0.89, "hydrogen_bonds_accepted": 1, "angle_from_the_leaving_atom": 49}, {"atoms": "Si2–O3", "group": "OH", "length_ang": 1.613, "bond_order": 0.8, "charge": -0.93, "hydrogen_bonds_accepted": 0, "angle_from_the_leaving_atom": 72}, {"atoms": "Si2–O4", "group": "OH", "length_ang": 1.624, "bond_order": 0.77, "charge": -0.91, "hydrogen_bonds_accepted": 0, "angle_from_the_leaving_atom": 108}, {"atoms": "Si2–F9", "group": "F", "length_ang": 1.607, "bond_order": 0.62, "charge": -0.59, "hydrogen_bonds_accepted": 0, "angle_from_the_leaving_atom": 145}]}, {"point": "saddle 3", "what": "Between the two ends of its descents, H27 moves from O10 to Si5.", "unstable_mode_per_cm": "607i", "that_mode_mostly_changes": ["O10–H27", "Si5–H27"], "free_energy_at_25_C_kJ_per_mol": {"ωB97M-V": 26.0, "PBE0-D3(BJ)": 26.8, "r²SCAN-D4": 15.4, "LC-ωPBE-D3(BJ)": 44.5, "ωB97M-V in C-PCM": 32.0}, "energy_without_thermal_terms_by_ωB97M-V_kJ_per_mol": -26.9, "note": "By ωB97M-V, with the thermal terms, it lies under a neighbouring minimum, and so is no barrier from that side.", "centre": "Si2", "centre's_charge": 2.01, "centre's_neighbours": [{"atoms": "Si2–Si5", "group": "Si(Si)(Si)(Si), which leaves", "length_ang": 4.677, "bond_order": 0, "charge": -0.41}, {"atoms": "Si2–O1", "group": "OH", "length_ang": 1.624, "bond_order": 0.77, "charge": -0.91, "hydrogen_bonds_accepted": 0, "angle_from_the_leaving_atom": 138}, {"atoms": "Si2–O3", "group": "OH", "length_ang": 1.631, "bond_order": 0.73, "charge": -0.88, "hydrogen_bonds_accepted": 1, "angle_from_the_leaving_atom": 57}, {"atoms": "Si2–O4", "group": "OH", "length_ang": 1.61, "bond_order": 0.81, "charge": -0.92, "hydrogen_bonds_accepted": 0, "angle_from_the_leaving_atom": 62}, {"atoms": "Si2–F9", "group": "F", "length_ang": 1.608, "bond_order": 0.62, "charge": -0.59, "hydrogen_bonds_accepted": 0, "angle_from_the_leaving_atom": 110}], "other_changing_bonds": [{"atoms": "Si5–H27", "length_ang": 1.917, "bond_order": 0.43}, {"atoms": "O10–H27", "length_ang": 1.174, "bond_order": 0.47}]}, {"point": "the products' complex", "molecules": "SiH₃O₃F + Si₄H₁₀ + 3 H₂O", "free_energy_at_25_C_kJ_per_mol": {"ωB97M-V": -99.9, "PBE0-D3(BJ)": -79.5, "r²SCAN-D4": -92.0, "LC-ωPBE-D3(BJ)": -85.4, "ωB97M-V in C-PCM": -94.1}, "energy_without_thermal_terms_by_ωB97M-V_kJ_per_mol": -155.9, "centre": "Si2", "centre's_charge": 1.99, "centre's_neighbours": [{"atoms": "Si2–Si5", "group": "SiH(Si)(Si)(Si), which leaves", "length_ang": 4.221, "bond_order": 0, "charge": -0.01}, {"atoms": "Si2–O1", "group": "OH", "length_ang": 1.616, "bond_order": 0.79, "charge": -0.94, "hydrogen_bonds_accepted": 0}, {"atoms": "Si2–O3", "group": "OH", "length_ang": 1.628, "bond_order": 0.76, "charge": -0.91, "hydrogen_bonds_accepted": 0}, {"atoms": "Si2–O4", "group": "OH", "length_ang": 1.616, "bond_order": 0.79, "charge": -0.93, "hydrogen_bonds_accepted": 0}, {"atoms": "Si2–F9", "group": "F", "length_ang": 1.616, "bond_order": 0.61, "charge": -0.59, "hydrogen_bonds_accepted": 0}], "imaginary_modes_counted_as_real_per_cm": ["23i"]}], "barrier": {"at_25_C_kJ_per_mol": {"ωB97M-V": 51.9, "PBE0-D3(BJ)": 55.1, "r²SCAN-D4": 49.1, "LC-ωPBE-D3(BJ)": 70.6, "ωB97M-V in C-PCM": 62.9}, "range_over_the_methods_kJ_per_mol": 21.5, "that_range_as_percent_of_ωB97M-V's_barrier": 41, "by_ωB97M-V_it_runs": "from the separate reactants to saddle 2", "its_parts_by_ωB97M-V_kJ_per_mol": {"energy_in_a_vacuum": 8.4, "the_continuum": -23.3, "zero_point_energy": 12.8, "thermal_enthalpy": -2.4, "minus_T_times_entropy": 56.5}, "the_same_rise_by_the_structures'_B3LYP-D4_kJ_per_mol": 74.5}, "rates": [{"celsius": 25, "barrier_by_ωB97M-V_kJ_per_mol": 51.9, "log10_of_the_rate_per_second_with_1_mol_per_L_of_etchant": {"ωB97M-V": 3.7, "PBE0-D3(BJ)": 3.1, "r²SCAN-D4": 4.2, "LC-ωPBE-D3(BJ)": 0.4, "ωB97M-V in C-PCM": 1.8}, "log10_of_the_dilute_rate_constant_from_the_separate_reactants_by_ωB97M-V_L_per_mol_s": 3.7}, {"celsius": 80, "barrier_by_ωB97M-V_kJ_per_mol": 62.6, "log10_of_the_rate_per_second_with_1_mol_per_L_of_etchant": {"ωB97M-V": 3.6, "PBE0-D3(BJ)": 3.1, "r²SCAN-D4": 4.0, "LC-ωPBE-D3(BJ)": 0.8, "ωB97M-V in C-PCM": 2.0}}], "net_reaction": {"about": "That bond's reaction with the neutral reagent, between separate molecules in the continuum with no explicit water, each at 1 mol/L but for water, which is pure. Against eight measured equilibria, ωB97M-V's net reactions are 28 kJ/mol (109%) too favourable for the four in which HF replaces a borate's OH, and 6 (47%) off on average for the rest. Against the NBS tables (Wagman et al., J. Phys. Chem. Ref. Data 11, Suppl. 2, 1982), ωB97M-V in SMD hydrates a lone HF 14 kJ/mol (43%) too weakly, and a water 4 kJ/mol (16%) too strongly, which by itself makes the side with HF too high.", "smiles": "F + O[Si](O)(O)[Si]([SiH3])([SiH3])[SiH3] >> O[Si](O)(O)F + [SiH3][SiH]([SiH3])[SiH3]", "free_energy_at_25_C_kJ_per_mol": {"ωB97M-V": -147.4, "PBE0-D3(BJ)": -126.3, "r²SCAN-D4": -144.4, "LC-ωPBE-D3(BJ)": -130.6, "CCSD(T)": -145.9, "ωB97M-V in C-PCM": -149.0}, "energy_without_thermal_terms_by_ωB97M-V_kJ_per_mol": -132.7}, "other_saddles_or_held_points": {"about": "These are the structures' own B3LYP-D4 energies, with no thermal terms, above the reactants' complex. None is on the paths above.", "list": [{"between": ["the reactants' complex", "an adduct"], "is_a_saddle": true, "energy_kJ_per_mol": 54.1, "changing_bonds_ang": ["O–H 1.51", "Si–F 2.40", "O–H 1.07", "O–H 1.04", "O–H 1.42"]}, {"between": ["the reactants' complex", "an adduct"], "is_a_saddle": true, "energy_kJ_per_mol": 62.5, "changing_bonds_ang": ["Si–O 2.30"]}, {"between": ["intermediate 2", "an intermediate with the bond broken and a new group on the centre"], "is_a_saddle": true, "energy_kJ_per_mol": 70.3, "changing_bonds_ang": ["O–H 1.18", "O–H 1.23"]}, {"between": ["intermediate 2", "an adduct"], "is_a_saddle": true, "energy_kJ_per_mol": 71.8, "changing_bonds_ang": ["O–H 1.53", "Si–Si 2.92", "O–H 1.03"]}, {"between": ["the products' complex", "an intermediate with the bond broken and a new group on the centre"], "is_a_saddle": true, "energy_kJ_per_mol": 74.8, "changing_bonds_ang": ["O–H 1.29", "Si–H 1.80"]}, {"between": ["the products' complex", "an intermediate with the bond broken and a new group on the centre"], "is_a_saddle": true, "energy_kJ_per_mol": 80.3, "changing_bonds_ang": ["O–H 1.14", "Si–H 1.96"]}, {"between": ["an intermediate with the bond broken and a new group on the centre", "an adduct"], "is_a_saddle": true, "energy_kJ_per_mol": 84.8, "changing_bonds_ang": ["Si–Si 3.22"]}, {"between": ["an adduct", "a side reaction's product"], "is_a_saddle": true, "energy_kJ_per_mol": 85.6, "changing_bonds_ang": ["Si–O 2.02", "Si–O 2.24"]}, {"between": ["intermediate 2", "an intermediate with the bond broken and a new group on the centre"], "is_a_saddle": true, "energy_kJ_per_mol": 104.4, "changing_bonds_ang": ["Si–O 2.42", "O–H 1.18", "O–H 1.24"]}, {"between": ["an intermediate with the bond broken and a new group on the centre", "an adduct"], "is_a_saddle": true, "energy_kJ_per_mol": 118.8, "changing_bonds_ang": ["Si–Si 3.14"]}]}, "starts_in_the_search": 27777, "series": ["Si(OH)₃ bound to a larger piece of Si or SiGe, in which what changes is the group that leaves", "Si(OH)₃–Si(SiH₃)₃ with each etchant"], "structures_ang": {"the separate cluster": ["O 1.055 1.815 1.787", "Si 1.538 0.566 0.826", "O 2.734 1.012 -0.218", "O 2.319 -0.607 1.681", "Si -0.396 -0.183 -0.241", "Si -1.214 1.541 -1.603", "Si 0.163 -2.054 -1.537", "Si -1.985 -0.756 1.384", "H 1.712 2.288 2.324", "H 2.545 1.710 -0.863", "H 1.841 -1.051 2.398", "H -2.403 1.085 -2.370", "H -1.605 2.711 -0.773", "H -0.167 1.972 -2.566", "H 0.697 -3.139 -0.672", "H -1.032 -2.569 -2.256", "H 1.200 -1.695 -2.540", "H -2.375 0.446 2.168", "H -1.422 -1.767 2.318", "H -3.204 -1.325 0.751"], "the reactants' complex": ["O 1.745 0.535 -1.359", "Si 1.066 0.870 0.095", "O 2.011 2.124 0.609", "O 1.149 -0.422 1.116", "Si -1.186 1.489 -0.029", "Si -1.269 3.742 -0.667", "Si -2.179 1.224 2.077", "Si -2.302 0.181 -1.623", "F 0.995 -1.731 -2.562", "O 3.219 -2.168 0.768", "O -0.608 -2.585 1.014", "O 1.253 -3.302 -0.800", "H 1.451 -0.272 -1.844", "H 1.792 2.553 1.450", "H 1.950 -1.004 1.071", "H -0.537 3.947 -1.945", "H -2.674 4.192 -0.854", "H -0.639 4.595 0.376", "H -2.227 -0.213 2.453", "H -1.394 1.954 3.108", "H -3.567 1.757 2.081", "H -1.666 0.333 -2.958", "H -3.724 0.602 -1.728", "H -2.268 -1.256 -1.243", "H 1.104 -2.451 -1.781", "H 3.544 -2.667 1.535", "H 4.013 -1.807 0.341", "H -1.459 -2.341 0.618", "H -0.133 -1.733 1.140", "H 0.495 -3.144 -0.172", "H 2.044 -3.001 -0.290"], "saddle 1": ["O 2.108 -2.425 0.832", "Si 1.868 -0.810 0.516", "O 2.414 -0.216 -0.954", "O 3.146 -0.184 1.441", "Si -0.017 0.225 1.427", "Si -1.863 -1.214 1.488", "Si -0.574 2.112 0.156", "Si 0.434 1.008 3.592", "F 0.305 -1.669 -0.753", "O -3.033 0.029 -2.506", "O 1.237 0.883 -3.153", "O -0.605 -0.891 -2.832", "H 1.454 -2.987 0.389", "H 3.291 0.194 -0.881", "H 3.243 -0.538 2.337", "H -2.602 -1.214 0.198", "H -1.445 -2.609 1.788", "H -2.825 -0.800 2.548", "H -1.669 2.885 0.803", "H 0.602 3.014 0.024", "H -1.022 1.738 -1.209", "H -0.792 1.560 4.233", "H 0.947 -0.084 4.465", "H 1.459 2.087 3.571", "H -0.234 -1.251 -1.895", "H -3.685 -0.504 -2.989", "H -3.283 -0.062 -1.571", "H 1.693 0.573 -2.329", "H 0.964 1.795 -2.970", "H -1.540 -0.526 -2.702", "H 0.020 -0.121 -3.063"], "intermediate 1": ["O 0.000 -2.102 -0.433", "Si 0.024 -0.412 -0.618", "O -1.253 0.282 -1.513", "O -0.954 -0.208 0.833", "Si 1.800 0.891 0.225", "Si 3.185 1.769 -1.444", "Si 0.996 2.614 1.591", "Si 3.106 -0.496 1.588", "F 0.927 -0.609 -2.123", "O -3.539 0.212 1.242", "O -3.558 -0.790 -1.096", "O -2.569 -3.087 -0.534", "H -1.614 -2.826 -0.480", "H -1.036 0.389 -2.452", "H -0.575 -0.627 1.618", "H 2.391 2.522 -2.454", "H 3.921 0.690 -2.157", "H 4.198 2.709 -0.887", "H 2.070 3.578 1.963", "H 0.422 2.075 2.854", "H -0.075 3.387 0.903", "H 4.220 0.237 2.252", "H 2.268 -1.107 2.657", "H 3.705 -1.605 0.795", "H 0.531 -2.564 -1.099", "H -3.742 1.159 1.280", "H -2.542 0.145 1.175", "H -3.735 -0.380 -0.167", "H -2.685 -0.328 -1.367", "H -2.618 -3.754 -1.238", "H -3.268 -1.762 -0.913"], "saddle 2": ["O -1.954 -0.682 0.471", "Si -1.627 0.574 1.511", "O -2.380 2.012 1.295", "O -0.188 0.500 2.323", "Si 0.168 1.511 -0.813", "Si -0.696 2.096 -2.911", "Si 1.748 -0.099 -1.445", "Si 1.592 3.332 -0.421", "F -2.546 0.022 2.740", "O 0.514 -2.120 3.048", "O -0.946 -3.056 1.186", "O 0.580 -3.900 -0.687", "H -1.651 -0.545 -0.442", "H -2.017 2.574 0.593", "H 0.584 0.856 1.857", "H -1.625 3.262 -2.814", "H -1.500 0.983 -3.502", "H 0.309 2.466 -3.956", "H 1.082 -1.341 -1.954", "H 2.579 -0.544 -0.286", "H 2.718 0.287 -2.516", "H 2.556 3.665 -1.515", "H 0.820 4.586 -0.167", "H 2.427 3.116 0.800", "H 0.850 -3.157 -1.255", "H 0.330 -1.158 2.937", "H -0.347 -3.395 0.420", "H -1.396 -2.216 0.872", "H -0.337 -2.760 1.971", "H 0.209 -2.342 3.943", "H 0.139 -4.527 -1.284"], "intermediate 2": ["O 1.430 0.065 -1.707", "Si 1.392 1.692 -1.827", "O 0.118 2.362 -1.098", "O 2.755 2.437 -1.354", "Si 0.149 -0.866 1.267", "Si 2.143 0.046 2.098", "Si -0.027 -2.721 2.690", "Si -1.347 0.586 2.345", "F 1.365 1.963 -3.411", "O -2.401 1.368 -1.435", "O -1.714 -1.146 -1.412", "O -0.187 -1.402 -3.415", "H 1.027 -0.347 -0.896", "H -0.795 2.000 -1.215", "H -1.135 -1.307 -2.265", "H 3.332 -0.798 1.772", "H 2.197 0.265 3.577", "H 2.428 1.384 1.490", "H -1.366 -3.376 2.582", "H 0.164 -2.441 4.147", "H 0.969 -3.784 2.354", "H -2.768 0.171 2.130", "H -1.195 0.719 3.827", "H -1.254 1.978 1.808", "H 2.986 2.464 -0.412", "H -3.003 1.610 -0.710", "H -2.829 1.688 -2.246", "H -1.057 -1.145 -0.630", "H -2.056 -0.191 -1.458", "H 0.587 -0.962 -2.997", "H 0.092 -2.313 -3.600"], "saddle 3": ["O 2.982 -2.730 -1.096", "Si 1.535 -2.078 -1.440", "O 1.866 -0.481 -1.490", "O 0.340 -2.546 -0.468", "Si -1.323 1.193 0.296", "Si -2.381 -0.278 -1.202", "Si -3.160 2.396 1.125", "Si -0.479 2.710 -1.284", "F 1.048 -2.528 -2.905", "O 0.906 0.229 2.207", "O 3.027 0.695 0.750", "O 0.624 -2.441 2.212", "H 3.036 -3.660 -0.830", "H 1.234 0.152 -1.867", "H 0.439 -2.514 0.518", "H -2.911 -1.509 -0.544", "H -1.447 -0.742 -2.270", "H -3.544 0.327 -1.921", "H -4.074 2.947 0.079", "H -2.734 3.565 1.952", "H -4.020 1.560 2.016", "H 0.221 3.874 -0.662", "H 0.547 2.044 -2.151", "H -1.474 3.291 -2.236", "H 2.710 0.359 -0.117", "H 0.830 -0.765 2.266", "H 0.032 0.573 1.502", "H 1.755 0.427 1.685", "H 3.184 1.643 0.619", "H 1.379 -2.956 2.543", "H -0.145 -2.757 2.715"], "the products' complex": ["O -0.932 1.198 -2.422", "Si 0.607 0.945 -2.845", "O 0.779 -0.453 -3.663", "O 1.659 1.040 -1.622", "Si -0.630 -1.165 0.595", "Si -2.099 -2.060 -1.001", "Si -1.368 -1.724 2.750", "Si 1.523 -2.026 0.237", "F 1.019 2.035 -3.964", "O 1.182 2.565 0.520", "O 1.648 1.207 2.832", "O -1.376 2.904 -0.428", "H -1.146 1.823 -1.672", "H 0.598 -1.289 -3.208", "H 1.489 1.611 -0.824", "H -2.426 -3.468 -0.649", "H -3.366 -1.285 -1.058", "H -1.479 -2.056 -2.353", "H -1.308 -3.197 2.947", "H -0.511 -1.077 3.781", "H -2.770 -1.278 2.966", "H 1.596 -3.409 0.781", "H 1.844 -2.086 -1.213", "H 2.551 -1.201 0.925", "H -0.610 0.312 0.471", "H -0.507 2.836 0.037", "H 2.143 0.395 2.637", "H 0.854 0.900 3.298", "H 1.332 2.076 1.370", "H 1.734 3.361 0.571", "H -2.029 2.568 0.204"]}, "run_times": ["search by a learned potential (OrbMol-v2) plus a model of solvation, 3 runs (31 atoms): 827 to 1,105 s each on 32 vCPUs (AMD EPYC, Intel Xeon).", "convergence of saddles, with the descents to their ends, by B3LYP-D4 in C-PCM water, in PySCF, 19 runs (31 atoms): 122 to 3,388 s each on 16 vCPUs (AMD EPYC, Intel Xeon).", "relaxation of the lowest candidates by B3LYP-D4 in C-PCM water, in PySCF, 6 runs (31 atoms): 549 to 1,095 s each on 16 vCPUs (AMD EPYC, Intel Xeon).", "vibrations by B3LYP-D4 in C-PCM water, in PySCF, 7 runs (31 atoms): 892 to 1,776 s each on 32 vCPUs (AMD EPYC, Intel Xeon).", "def2-TZVPD single points in PySCF, in four functionals in SMD water, and in ωB97M-V also in C-PCM and a vacuum, 11 runs (31 atoms): 681 to 1,338 s each on 8 vCPUs (AMD EPYC, Intel Xeon).", "search by a learned potential (OrbMol-v2) plus a model of solvation, 3 runs (11 to 20 atoms): 27 to 238 s each on 16 vCPUs (AMD EPYC).", "relaxation of the lowest candidates by B3LYP-D4 in C-PCM water, in PySCF (20 atoms): 288 s on 8 vCPUs (AMD EPYC).", "vibrations by B3LYP-D4 in C-PCM water, in PySCF, 2 runs (14 to 20 atoms): 98 to 349 s each on 16 vCPUs (AMD EPYC, Intel Xeon).", "relaxation of the lowest candidates by B3LYP-D4 in C-PCM water, in PySCF, 4 runs (2 to 14 atoms): 12 to 117 s each on 4 vCPUs (AMD EPYC).", "vibrations by B3LYP-D4 in C-PCM water, in PySCF, 3 runs (2 to 11 atoms): 7 to 113 s each on 4 vCPUs (AMD EPYC).", "search by a learned potential (OrbMol-v2) plus a model of solvation, 2 runs (2 to 8 atoms): 11 to 142 s each on 4 vCPUs (AMD EPYC).", "def2-TZVPD single points in PySCF, in four functionals in SMD water, and in ωB97M-V also in C-PCM and a vacuum, 5 runs (2 to 20 atoms): 11 to 443 s each on 4 vCPUs (AMD EPYC)."]}